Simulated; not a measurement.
{"formula": "Ba2CaPd3O6", "space_group": "Fmmm", "property": "point defect", "of": {"defect": "Ba vacancy", "site": ["Ba", "8h", 0, 0.2319, 0]}, "method": {"name": "r²SCAN supercell at one k-point, searched from several starting structures in PBEsol, corrected for its size, and set against HSE06's band edges", "program": "VASP 6.6.1, with our DFT code for the band edges and the permittivity, and pydefect 0.10.1 for the correction", "known_error": "This sort of defect wasn't checked systematically, but donors' levels deeper than 0.1 eV were 0.4 eV from measured ones on average, and anion vacancies' 0.6 eV, and localised holes were up to 0.8 eV too deep; formation energies were 0.5 eV off for Schottky and Frenkel pairs, nearly all in halides, and a like calculation of neutral oxygen vacancies was 0.8 eV off."}, "notes": ["At a charge of 0 or above, the vacancy's holes can bond the anions around it in many ways. So further starting structures brought those anions together, or moved one towards the empty site. The most promising new structures, if any, were also relaxed in r²SCAN, and count where it finds them clearly lower. A still lower one isn't ruled out.", "In such a compound of Pd, HSE06's gap may be too wide as well as too narrow, and the levels' depths err with it. The edges' error also passes into the formation energies of charged states, and of those with a shallow or localised carrier.", "The remaining notes are on the crystal's structure and ground state.", "In our tests on compounds of Rh, Ir, Pd, Pt or Au with oxygen or a halogen, the gap in r²SCAN was typically 30 to 50% narrower than HSE06's, which may itself be too wide."], "caution": "Some of these results are doubtful; see the notes after them.", "values": {"host_band_gap_eV": 3.06, "stable_charges": [0, -1, -2], "further_charges_may_be_stable": true, "transition_levels": [{"charges": "0/-1", "above_valence_band_eV": null, "below_conduction_band_eV": null}, {"charges": "-1/-2", "above_valence_band_eV": 0.57, "below_conduction_band_eV": 2.5, "kind": "hole localised at the defect"}], "formation_energy_with_fermi_level_at_valence_band_top_eV": {"0": null, "-1": 3.6, "-2": 4.16}, "formation_energy_with_fermi_level_in_mid_gap_eV": 1.1, "growth_for_these_energies": {"favours_the_defect": "most", "chemical_potentials_from_elements_at_0_K_eV": {"Ba": -4.76}, "in_equilibrium_with": ["solid CaPd₃O₄ from the Materials Project", "solid Ba₃CaPdO₆ (structure by analogy)", "solid Ba₄Pd₃O₉ (structure by analogy)"]}, "opposite_growth": {"chemical_potentials_from_elements_at_0_K_eV": {"Ba": -4.33}, "in_equilibrium_with": ["elemental Pd", "solid Ba₃CaPdO₆ (structure by analogy)"], "adds_to_formation_energy_eV": 0.43}, "unpaired_electrons": {"-1": 1, "-2": 0}}, "structure": {"cell": {"a": 8.768, "b": 11.472, "c": 15.015}, "sites": [["Ba", "8f", 0.25, 0.25, 0.25], ["Ba", "8h", 0, 0.2319, 0], ["Ca", "8i", 0, 0, 0.3291], ["Pd", "8g", 0.3257, 0, 0], ["Pd", "16n", 0.1584, 0, 0.1516], ["O", "16m", 0, 0.1175, 0.1947], ["O", "32p", 0.1875, 0.1171, 0.3986]], "relaxed_in": "r²SCAN", "starting_structure": "a measured one from the Crystallography Open Database"}, "ground_state": {"method": "r²SCAN", "program": "our DFT code", "energy_above_hull_meV_per_atom": 0, "magnetic_order": "none"}, "notes_on_the_results": {"notes": ["Charges from +2 to −2 were calculated, in a supercell of 96 atoms whose images lie 11.5 Å apart. There, at one mean-value k-point, away from Γ, VASP relaxed 29 defect structures with PBEsol, and then, with r²SCAN, the best at each charge that the defect held. A relaxation stops, often at its first step in the second functional, once it is predicted to gain under 4 meV more in the first or 8 meV in the second, and that gain is counted. One that runs out of steps may have up to 50 meV left. The size correction (after Kumagai and Oba) uses a static permittivity of 12 to 67 by axis. Of two sites it is on the one that is lowest at a charge of −2, by 0.09 eV in PBEsol. Its other charges were started only there, and on another site its levels may differ.", "Aligned by the mean electrostatic potential, HSE06's valence-band top lies 0.81 eV below r²SCAN's, and its conduction-band bottom 0.57 eV above r²SCAN's, whose gap is 1.68 eV with the supercell's settings. Unless it is said below, a deep level stays put while those edges move, so its depth changes by that edge's shift.", "The level (0/−1) isn't given: a further hole may well be held like the one before it, but this method can't show how deeply. At the level (−1/−2) the hole is localised on a pair of Pd that were 3.10 Å apart. Its energy is taken from the orbital that it empties, in the distorted cell with that orbital filled, since r²SCAN would spread it out, and moves with the valence-band top from r²SCAN to HSE06. In our tests holes that spread this far over their neighbours came out 0.2 to 0.3 eV too deep in a cell of the usual size. It isn't known whether the defect can turn positive.", "At a charge of −2, its 10 nearest O (at first 2.83 to 3.40 Å away) move about 0.1 Å outwards, and its 2 nearest Pd (at first 3.44 Å away) move about 0.05 Å outwards. At a charge of −1 the defect has the localised hole. It is shared by two Pd, which close from 3.10 to 2.90 Å and hold 25% and 22% of its orbital.", "The following capture's numbers are only for information, and aren't settled, since the carrier is loosely trapped, and in GaN such a one's emission came out 0.8 eV too low. At a charge of −1 the defect can capture an electron from the conduction-band bottom, which frees 2.49 eV. The atoms then move, by 3.1 amu^½ Å in mass-weighted distance, and give 0.36 eV to phonons, so the emission peaks at 2.14 eV. Of that relaxation, 0.21 eV is the correction for the cell's size, mostly for the ions' polarisation beyond it. The motion and its forces are only those within the cell. By the forces that set off that motion, the phonons' mean energy is 34 meV, and so the Huang–Rhys factor is 11. That makes the band 0.26 eV wide at half its height in the cold, and 0.34 eV at 300 K. The two states' parabolas cross 3.2 eV up, which is the classical barrier to capture without light. Any error in HSE06's gap passes into these energies.", "By this method a hole also traps itself in the perfect crystal, by perhaps 0.30 eV, so no more than the rest of its depth binds it to the defect.", "These numbers aren't settled, and are only for information. With the Fermi level at the valence-band top, the formation energy came out at 3.53 eV or less at a charge of 0. A bound isn't a run's energy, but that of the next charge with a weakly bound carrier added.", "O₂ is taken as no richer than at 1000 K and 1 bar, and all else is at 0 K. With the Fermi level less than 0.98 eV below the conduction-band bottom its energy is below zero, so it would form until it had pushed the Fermi level back."]}, "run_times": {"this_property": ["Our DFT code, r²SCAN single point (24 atoms, 32 k-points): 20 s on 4 vCPUs (Intel Xeon).", "Our DFT code, HSE06 single point with band energies (24 atoms, 32 k-points, bands at 5 k-points): 2.7 min on 16 vCPUs (AMD EPYC).", "Our DFT code, r²SCAN single point with band energies (24 atoms, 63 k-points, bands at 4 k-points): 27 s on 4 vCPUs (Intel Xeon).", "Our DFT code, r²SCAN DFPT Γ-point phonons, permittivity and Born charges with their ground state (24 atoms, 45 k-points, further k-points of its own for the field's response): 1.9 min on 16 vCPUs (AMD EPYC).", "Our DFT code, r²SCAN DFPT Γ-point phonons with their ground state (24 atoms, 189 k-points): 3.7 min on 16 vCPUs (AMD EPYC).", "pydefect, finite-size charge corrections, 31 runs: 2 to 6 s each on 4 vCPUs, summing to 88 s.", "Its runs, timed or not, include those on the perfect crystal, and any on an element, but not those behind its hull of competing phases."]}}